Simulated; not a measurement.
{"formula": "SrAgZn11", "space_group": "C2/m", "property": "Bader charges", "method": {"name": "r²SCAN, with Bader's analysis of the density", "program": "our DFT code", "known_error": "In our tests on over 100 crystals, our DFT code's and VASP's mean charges of an element differed by 0.01 e in the median, and by about 0.3 e at most, in perchlorates, where our DFT code's match a calculation with all the electrons."}, "notes": ["Sites are numbered by element in the order of the structure's list, and are given only where an element's atoms differ by 0.05 e or more.", "A Bader charge is not an oxidation state: in a salt it's usually smaller, and in an alloy it also counts how the atoms share the space.", "Our own script averages the atoms' charges, and gives any maximum of the density on a bond between two like atoms of a non-metal or metalloid to those atoms.", "Electrons between the atoms, as in an electride, count as an atom's unless the density has a maximum there."], "values": {"mean_charges_e": {"Sr": 1.31, "Ag": -0.52, "Zn": -0.07}, "charges_of_unlike_sites_e": {"Zn1": -0.03, "Zn2": -0.14, "Zn3": -0.11, "Zn4": -0.01}, "mean_basin_volumes_Å3": {"Sr": 18.1, "Ag": 19.1, "Zn": 15.8}}, "structure": {"cell": {"a": 5.172, "b": 12.888, "c": 6.846, "beta": 112}, "sites": [["Sr", "2a", 0, 0, 0], ["Ag", "2c", 0, 0, 0.5], ["Zn", "2d", 0, 0.5, 0.5], ["Zn", "4e", 0.25, 0.25, 0], ["Zn", "8j", 0.109, 0.3825, 0.228], ["Zn", "8j", 0.1855, 0.1797, 0.3565]], "relaxed_in": "r²SCAN", "starting_structure": "a calculated one from the Alexandria database"}, "ground_state": {"method": "r²SCAN", "program": "our DFT code", "energy_above_hull_meV_per_atom": 88, "magnetic_order": "none"}, "run_times": {"this_property": ["Our DFT code, r²SCAN single point with Bader charges (13 atoms, 450 k-points): 16 s on 16 vCPUs (AMD EPYC)."]}}